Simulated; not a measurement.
{"formula": "La2Pt4In3Ge", "space_group": "P-4m2", "property": "optical response and colour of a metal", "method": {"name": "r²SCAN", "program": "dft", "known_error": "In our tests on 21 metals, its reflectance near 633 nm missed the measured one by 4 percentage points in the median, but by 19 to 28 in copper, TiN and AuAl₂, and in an earlier test by 38 in VN."}, "notes": ["The spectrum is that of independent particles, without local fields or spin–orbit coupling. The free electrons' damping isn't calculated, but taken as 0.1 eV. The transitions between bands are smeared by 0.1 eV, and their lifetimes, which would smooth peaks and dips, are left out.", "A reflectance is a flat surface's at normal incidence, and the colour is that of its mirror reflection in daylight. They and ε are means over polarisations. The film is free-standing and has that mean ε, and the sunlight is AM1.5G. The sphere is far smaller than the wavelength, and a value for a range is a mean over photon energy.", "r²SCAN misplaces the f levels of La, so the transitions from or to them are unreliable.", "The lowest plasmon is taken as the first energy at which ε₁ rises through zero with an ε₂ under 2, or under 5 if that zero is sharp. The strongest peak of energy loss can lie far higher. Over 8 eV ε₁ often grazes zero, so the plasmon can be many eV wide, and another zero could have counted. Its energy hasn't been tested against measurement."], "values": {"unscreened_plasma_energy_of_free_electrons_eV": 4.14, "least_unscreened_plasma_energy_over_polarisations_eV": 2.88, "polarisation_of_plasmon_and_onset": "across c", "lowest_plasmon_eV": 11.51, "interband_onset_eV": null, "reflectance_percent": {"450 nm": 42, "550 nm": 51, "633 nm": 58, "650 nm": 59}, "permittivity_at_633_nm": {"ε1": -5.7, "ε2": 14}, "interband_ε2": {"0.5 eV": 92, "0.75 eV": 51, "1 eV": 34, "1.25 eV": 22, "1.5 eV": 20, "2 eV": 13, "3 eV": 8.4, "5 eV": 7.6}, "plasmonic_quality_−ε1/ε2_at_633_nm": 0.41, "colour_CIELAB": {"L*": 77, "a*": 1, "b*": 10, "C*": 10}, "sunlight_absorbed_by_an_opaque_piece_percent": 39, "daylight_through_a_10_nm_film_percent": 35, "width_of_hyperbolic_range_eV": 0.0, "absorption_of_a_small_sphere_in_water_um2_per_um3": {"400 to 700 nm": 24, "700 to 1350 nm": 5.8}, "mean_interband_ε2_from_800_to_2500_nm": 39}, "structure": {"cell": {"a": 4.658, "c": 10.214}, "sites": [["La", "2g", 0, 0.5, 0.2469], ["Pt", "1a", 0, 0, 0], ["Pt", "1b", 0.5, 0.5, 0], ["Pt", "2g", 0, 0.5, 0.6167], ["In", "1c", 0.5, 0.5, 0.5], ["In", "2g", 0, 0.5, 0.8728], ["Ge", "1d", 0, 0, 0.5]], "relaxed_in": "r²SCAN", "starting_structure": "a guess, made by putting other elements into a known structure and scaling its cell"}, "ground_state": {"method": "r²SCAN", "program": "dft", "energy_above_hull_meV_per_atom": 90, "magnetic_order": "none"}, "notes_on_the_results": {"notes": ["The free electrons' plasma energy is 4.14 eV (4.6 across c and 2.9 along c). The plasmon is given for light polarised across c, where the crystal conducts best. That polarisation's ε₁ first rises through zero at 3.22 eV, but with an ε₂ of 7.4 that is too damped to count as a plasmon. The lowest zero that is sharp, or has little loss, is the plasmon at 11.51 eV.", "For light polarised across c, the ε₂ of the transitions between bands is already over 1 at 0.3 eV, the lowest energy that is looked at, so no onset is given. A clear window, in which it stays under 1 just above the plasmon, is looked for only where the plasmon lies under 5 eV.", "The absorption of a small sphere of it in water has no strong, clear peak between 0.5 and 5 eV, but rises to 62 μm² per μm³ by 5 eV. The sphere's plasmon needs ε₁ near −3.5 and a small ε₂.", "From 2.32 eV to 3.22 eV, ε₁ is negative for one polarisation and positive for another, and that is the widest of several such stretches. But to count as hyperbolic it has to be larger in size than ε₂ in both, and no such range is 0.05 eV wide. Within that stretch it comes nearest at 2.74 eV, where ε is −2.5 + 8.9i across c and 2.3 + 8.0i along c."]}, "run_times": {"this_property": ["r²SCAN single point with independent-particle optics (10 atoms, 294 k-points, 147-point k-mesh for the optics, 185 bands, k·p interpolation between the k-points): 90 s on 4 vCPUs (AMD EPYC)."]}}